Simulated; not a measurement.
{"formula": "Cs3AcNb2O8", "space_group": "P-3m1", "property": "spin–orbit splittings at the band edges", "method": {"name": "r²SCAN with spin–orbit coupling", "program": "dft", "known_error": "In our tests on 11 semiconductors with no atom heavier than tellurium, r²SCAN's split-off energies were typically 5% under the measured ones (in Carrier and Wei, arXiv:cond-mat/0403409), while its gaps are usually too narrow, and its spin splittings have had only one test against measurement (Sakano et al., arXiv:1205.3005)."}, "notes": ["The bands, and so the gap, were made self-consistent with spin–orbit coupling, with no atom moved.", "The crystal has an inversion, which with time reversal keeps every level twofold, so no band's spins are split.", "The remaining notes are on the crystal's structure and ground state.", "In a wide-gap oxide of Ti, V, Nb, Ta, Mo or W, the gap in r²SCAN is typically 0 to 15% below the measured edge of absorption, by our tests."], "structure": {"cell": {"a": 6.539, "c": 8.428}, "sites": [["Cs", "1a", 0, 0, 0], ["Cs", "2d", "1/3", "2/3", 0.2991], ["Ac", "1b", 0, 0, 0.5], ["Nb", "2d", "1/3", "2/3", 0.7524], ["O", "2d", "1/3", "2/3", 0.9651], ["O", "6i", 0.1776, 0.8224, 0.6767]], "relaxed_in": "r²SCAN", "starting_structure": "a calculated one from the Alexandria database"}, "values": {"r²SCAN_gap_without_the_coupling_eV": 5.05, "r²SCAN_gap_with_the_coupling_eV": 5.01, "valence_top_at": "M", "conduction_bottom_at": "Γ", "valence_spin_splitting_meV": 0, "valence_spin_splitting_coefficient_α_eV_Å": 0, "conduction_spin_splitting_meV": 0, "conduction_spin_splitting_coefficient_α_eV_Å": 0}, "ground_state": {"method": "r²SCAN", "program": "dft", "energy_above_hull_meV_per_atom": 10, "magnetic_order": "none"}, "notes_on_the_results": {"notes": ["Without the coupling, the conduction edge at Γ has three levels within 79 meV. With it, the second pair of levels there lies 94 meV higher than the first, and the third 125 meV higher. The closest fit to one threefold level has a split-off energy of 95 meV. That doesn't count as a value, since they may be unrelated f levels of Ac.", "Without the coupling, the valence edge isn't a threefold level that lies clear of the other bands, so it gets no split-off energy."]}, "run_times": {"this_property": ["r²SCAN+SOC single point with band energies (14 atoms, 36 k-points, with a search for the band edges over many further k-points): 1.8 min on 16 vCPUs (AMD EPYC)."]}}